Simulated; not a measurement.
{"formula": "Sr2PtGe", "space_group": "P2_1/m", "property": "surface energy and work function", "of": {"face": "(1 0 -1)", "termination": "Sr, with Sr at 0.10 Å and PtGe at 1.07 Å beneath it as cut"}, "method": {"name": "r²SCAN on a slab", "program": "dft", "known_error": "In our r²SCAN tests, work functions were 0.2 eV too low on average and up to 0.7 (37 faces of 16 crystals), and five elements' mean surface energies within 21% of measurement; compounds' are untested."}, "notes": ["The surface stress is rough: in our test on one face of a metal, it went from 0.8 to 1.9 N/m with the mesh and the thickness.", "The cut breaks 13.7 Sr–Sr (3.93 to 3.95 Å), 4.6 Sr–Ge (3.25 Å) and 4.6 Sr–Pt (3.16 Å) bonds per nm², for the two new faces together.", "The slab is bare and stoichiometric. A learned potential (PET-OMat) chose its cut and starting positions, from which r²SCAN relaxed it. A reconstruction may have been missed, and no other thickness was tried.", "The values leave out spin–orbit coupling."], "caution": "Some of these results are doubtful; see the notes after them.", "structure": {"cell": {"a": 5.727, "b": 4.621, "c": 8.797, "beta": 101.54}, "sites": [["Sr", "2e", 0.2117, 0.25, 0.4303], ["Sr", "2e", 0.7238, 0.25, 0.9238], ["Pt", "2e", 0.1795, 0.25, 0.7726], ["Ge", "2e", 0.6768, 0.25, 0.2704]], "relaxed_in": "r²SCAN", "starting_structure": "a calculated one from the Alexandria database", "slab": {"atoms": 24, "thickness_A": 15.6, "surface_cell": {"a": 4.62, "b": 9.49, "gamma": 90.0}}}, "values": {"surface_energy_J_per_m2": 0.49, "work_function_eV": 1.84, "tensile_surface_stress_averaged_over_directions_N_per_m": 1.2, "outer_atoms_move_out_from_slab_middle_A": {"Sr": -0.07}}, "ground_state": {"method": "r²SCAN", "program": "dft", "energy_above_hull_meV_per_atom": 21, "magnetic_order": "none"}, "notes_on_the_results": {"notes": ["Those differ slightly, which adds to the error of any difference between the runs, and can by itself fail a check."]}, "run_times": {"this_property": ["The learned potential PET-OMat, first guess at the structure, which DFT may not use (8 atoms): 8 s on 4 vCPUs (Intel Xeon).", "The learned potential PET-OMat, screening and relaxations of candidate slabs, 3 runs (at most 112 atoms): from 28 s (1 face) to 96 s (14 faces) on 16 vCPUs (Intel Xeon), summing to 2.6 min.", "r²SCAN relaxation in a fixed cell, 5 runs (cell with vacuum): from 33 s (16 atoms, 56 k-points, 5 steps) to 3.4 min (40 atoms, 16 k-points, 13 steps) on 16 vCPUs (Intel Xeon), summing to 8.8 min.", "r²SCAN single point (24 atoms, 72 k-points, cell with vacuum): 2.0 min on 16 vCPUs (Intel Xeon).", "r²SCAN single point, 7 runs: from 16 s (8 atoms, 1,008 k-points) to 2.1 min (40 atoms, 36 k-points, cell with vacuum) on 16 vCPUs, summing to 6.2 min.", "Together these used 5.2 vCPU-hours.", "These runs were for 5 cuts of its faces together."]}}